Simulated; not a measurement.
{"formula": "Al2Cr4Se9", "space_group": "P-3c1", "property": "refractive index and optical absorption", "method": {"name": "r²SCAN by independent particles, moved to HSE06's gap, without excitons, local fields, phonons or spin–orbit coupling", "program": "dft", "known_error": "We have no test on magnets, and in our tests on 54 other crystals with direct gaps over 1.2 eV, it missed the refractive index measured below the gap by 3% on average."}, "notes": ["In a magnet one shift for all transitions is crude, and those within an ion's own shell, which colour many such crystals, are missing.", "HSE06 can open a false gap in a magnetic chalcogenide, pnictide or intermetallic compound of V, Cr, Fe, Co or Ni that is really a metal, or make a real gap far too wide: in one of our tests three times the measured one.", "The onsets share the error of HSE06's gap. In our tests on 44 magnetic insulators of 3d metals, HSE06 missed the measured gap, mostly an edge of absorption, by 0.7 eV on average, and was usually too wide.", "Coordinates of k are in the reciprocal axes of the conventional cell.", "The remaining notes are on the crystal's structure and ground state.", "r²SCAN can choose the wrong magnetic order, or give one to a crystal that really has none."], "caution": "The crystal's structure or ground state is in some doubt; see the notes after the results.", "structure": {"cell": {"a": 6.386, "c": 17.167}, "sites": [["Al", "4c", 0, 0, 0.1531], ["Cr", "4d", "1/3", "2/3", 0.012], ["Cr", "4d", "1/3", "2/3", 0.321], ["Se", "6f", 0.3083, 0, 0.25], ["Se", "12g", 0.0257, 0.3593, 0.9168]], "relaxed_in": "r²SCAN", "starting_structure": "a calculated one from the Alexandria database"}, "values": {"refractive_index_at_long_wavelengths": 3.44, "electronic_permittivity": 11.8, "refractive_index_at_589_nm": 3.97, "refractive_index_at_589_nm_by_polarisation": {"across c": 3.87, "along c": 4.18}, "birefringence_at_long_wavelengths": 0.094, "birefringence_at_589_nm": 0.319, "abbe_number": null, "onset_of_direct_absorption_at_1_per_μm_eV": 1.31, "onset_above_band_gap_eV": 0.56, "onset_of_direct_absorption_at_10_per_μm_eV": 1.59, "direct_absorption_at_589_nm_per_μm": 25, "efficiency_of_an_ideal_solar_cell_0.5_μm_thick_by_direct_absorption_percent": 15.1}, "ground_state": {"method": "r²SCAN", "program": "dft", "energy_above_hull_meV_per_atom": 66, "magnetic_order": "ferromagnetic"}, "notes_on_the_results": {"notes": ["Every transition is moved up by 0.41 eV, which makes the least direct gap 1.26 eV, as in HSE06. The band gap in HSE06 is 0.76 eV, and without phonons nothing is absorbed between the two.", "The transition across r²SCAN's least direct gap, at a point near k = (0.32, 0.3, 0), is weak: its Kane energy 2|p|²/m is 0.22 eV, as a mean over polarisations (0.32 across c and 0.01 along c). The first transition at that point whose mean Kane energy is 1 eV or more lies 1.19 eV higher.", "Some polarisation reaches 1 per μm at 1.28 eV, and at 1.39 eV all of them do, a spread of 0.11 eV. By axis, it is first reached at 1.28 eV across c and 1.39 eV along c.", "Up to 8 eV, the mean ε₂, smoothed by 0.1 eV, has peaks of 10 at 2.2 eV and 12 at 3.2 eV.", "Light of 589 nm lies above the direct gap, so the index there is the real part of a complex one, which we haven't tested and which can change fast with the wavelength. The mean index doesn't rise from 656 nm to 486, where it is 4.03 and 3.50, so it has no Abbe number.", "Sunlight (AM1.5G) offers 57.1 mA/cm² above the band gap of 0.76 eV, of which a film 500 nm thick on a mirror, with no reflection at its front, absorbs 35.2 by direct transitions. With only the radiative loss of a perfect absorber with that gap, a film's efficiency would be 15.1%. With so indirect a gap a real film also absorbs with a phonon's help, as silicon does, and could be far more efficient.", "The remaining notes are on the crystal's structure and ground state.", "The gap depends on the magnetic order: on the k-points of the final runs in r²SCAN, an order with opposed spins at +15.2 meV per Cr has a gap about 0.5 eV wider than the given order's.", "Without a U, the gap in r²SCAN of a compound with moments on an open d shell can be several times too narrow."]}, "run_times": {"this_property": ["HSE06 single point with band energies, 2 runs (30 atoms, 9 k-points, bands at 5 k-points, spin-polarised): 1.7 to 2.1 min each on 32 vCPUs (Intel Xeon).", "PBEsol+U single point, 6 runs (30 atoms, 9 k-points, spin-polarised): 23 to 57 s each on 4 vCPUs (Intel Xeon), summing to 4.5 min.", "PBEsol+U search for the lowest filling of the orbitals (30 atoms, 9 k-points, spin-polarised, light settings): 65 s on 4 vCPUs (Intel Xeon).", "r²SCAN single point with independent-particle optics (30 atoms, 72 k-points, 374 bands, k·p interpolation between the k-points, spin-polarised): 73 s on 16 vCPUs (AMD EPYC).", "r²SCAN single point with independent-particle optics (30 atoms, 72 k-points, 1 k-point for the optics, 82 empty bands, spin-polarised): 1.9 min on 16 vCPUs (Intel Xeon).", "Together these used 3.2 vCPU-hours."]}}